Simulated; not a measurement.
{"formula": "NaScSi2O6", "space_group": "C2/c", "property": "elastic stiffness", "method": {"name": "r²SCAN, from the stresses under strains of about 1% with the atoms relaxed, at 0 K", "program": "dft", "known_error": "In our tests of r²SCAN on semiconductors and insulators without moments, the bulk modulus was typically 6% from the measured one (167 crystals), and the shear modulus 4%, mostly too high (57)."}, "notes": ["The constants are the independent ones, in Voigt's notation, with x along a and y in the plane of a and b.", "The first three moduli are a polycrystal's, as Hill's means of Reuss's and Voigt's bounds, and they give the sound speeds and the Debye temperature. The hydrostatic bulk modulus is a single crystal's, in the limit of zero pressure. The minimum conductivity is Cahill's estimate of what vibrations alone would carry in the same solid fully disordered, at high temperature, and isn't the crystal's.", "An elastically stable crystal can still have unstable vibrations.", "The remaining notes are on the crystal's structure and ground state.", "The gap in r²SCAN is typically 20 to 30% too narrow, by our tests."], "values": {"bulk_modulus_GPa": 112, "shear_modulus_GPa": 64.3, "young_modulus_GPa": 162, "poisson_ratio": 0.26, "elastically_stable": true, "elastic_constants_GPa": {"C11": 183, "C12": 82.3, "C13": 50.4, "C22": 176, "C23": 65.9, "C33": 271, "C44": 59.2, "C55": 48.1, "C66": 85.3, "C15": 13.2, "C25": 6.8, "C35": 12.0, "C46": 0.9}, "density_g_per_cm3": 3.21, "hydrostatic_bulk_modulus_GPa": 110, "bulk_modulus_bounds_GPa": [110, 114], "shear_modulus_bounds_GPa": [61.4, 67.3], "universal_anisotropy_index": 0.52, "bulk_over_shear_modulus": 1.74, "young_moduli_along_x_y_z_GPa": [142, 132, 242], "linear_compressibilities_along_x_y_z_per_TPa": [3.49, 3.25, 2.34], "longitudinal_sound_speed_km_per_s": 7.85, "transverse_sound_speed_km_per_s": 4.48, "mean_sound_speed_km_per_s": 4.98, "debye_temperature_K": 659, "minimum_lattice_thermal_conductivity_W_per_m_K": 1.8}, "structure": {"cell": {"a": 9.862, "b": 9.043, "c": 5.357, "beta": 107.41}, "sites": [["Na", "4e", 0, 0.1985, 0.25], ["Sc", "4e", 0, 0.6041, 0.25], ["Si", "8f", 0.2088, 0.0872, 0.7541], ["O", "8f", 0.1186, 0.4206, 0.1467], ["O", "8f", 0.1403, 0.2482, 0.6918], ["O", "8f", 0.1496, 0.0068, 0.9777]], "relaxed_in": "r²SCAN", "starting_structure": "a measured one from the Crystallography Open Database"}, "ground_state": {"method": "r²SCAN", "program": "dft", "energy_above_hull_meV_per_atom": 0, "magnetic_order": "none"}, "run_times": {"this_property": ["r²SCAN relaxation in a fixed cell for the elastic constants, 5 runs (20 atoms, 90 k-points): from 13 s (2 steps) to 38 s (5 steps) on 4 vCPUs, summing to 2.2 min.", "r²SCAN relaxation in a fixed cell for the elastic constants, 3 runs (20 atoms, 90 k-points): from 4 s (5 steps) to 4 s (6 steps) on one H100 GPU, summing to 11 s.", "r²SCAN relaxation in a fixed cell for the elastic constants (20 atoms, 90 k-points, 5 steps): 13 s on 16 vCPUs (AMD EPYC).", "Together these used 12 vCPU-minutes and 11 s of an H100."]}}